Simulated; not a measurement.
{"formula": "Y2NiPt3Ga4", "space_group": "P-4m2", "property": "electric field gradients and quadrupole couplings", "method": {"name": "r²SCAN", "program": "our DFT code", "known_error": "In our tests on 74 crystals, none a known magnet or with a U, 83 quadrupole couplings lay typically 10% from the measured ones, but small ones can be far off, and in four salts with nearly degenerate d orbitals Fe's Mössbauer splittings were mostly 1.6 to 3 times too large."}, "notes": ["The gradients are for atoms at rest. Vzz is the tensor's principal value of largest size. A coupling is the size of eQVzz/h, for the isotope's tabulated quadrupole moment Q (Stone, IAEA, INDC(NDS)-0833, 2021). A site's number counts its element's sites in the structure's order. The gradients are calculated with harder PAW data than usual, which can change the gradients at elements other than Pt by about a tenth.", "Spin–orbit coupling is left out, which can move the gradients at and beside Pt. In our tests it moved some heavy elements' by next to nothing, and Bi's in Bi₂Se₃ by over half.", "The gradient at Ni is less sure than the known error says. In our repeats of gradients over 0.3 × 10²¹ V/m² that passed our other checks, our DFT code's and VASP's sizes differed by over a quarter at 17 of 48 sites of Ni and 12 of 44 of Ir, against 4% of all others.", "The gradients are those of the magnetic state, whose order, uneven filling of the orbitals or slight distortion can give a site a gradient or an asymmetry that the structure's symmetry forbids. Where it makes a site's atoms differ, the largest is given. An NQR line leaves out the hyperfine field of that order, which would split it.", "The remaining notes are on the crystal's structure and ground state.", "r²SCAN can give a metal moments that are too large, or that the real one lacks, and can choose the wrong order."], "caution": "Some of these results are doubtful; see the notes after them.", "values": {"sites": {"Y": {"Vzz_1e21_V_per_m2": 4.76, "asymmetry": 0.02}, "Ni": {"Vzz_1e21_V_per_m2": -1.92, "asymmetry": 0.0, "isotope": "61Ni", "quadrupole_coupling_size_MHz": 7.51, "highest_NQR_line_MHz": 3.75}, "Ga1": {"Vzz_1e21_V_per_m2": -3.46, "asymmetry": 0.0, "isotope": "69Ga", "quadrupole_coupling_size_MHz": 14.3, "highest_NQR_line_MHz": 7.15}, "Ga2": {"Vzz_1e21_V_per_m2": -3.58, "asymmetry": 0.0, "isotope": "69Ga", "quadrupole_coupling_size_MHz": 14.8, "highest_NQR_line_MHz": 7.41}, "Ga3": {"Vzz_1e21_V_per_m2": 3.83, "asymmetry": 0.75, "isotope": "69Ga", "quadrupole_coupling_size_MHz": 15.8, "highest_NQR_line_MHz": 8.62}}}, "structure": {"cell": {"a": 4.082, "c": 10.71}, "sites": [["Y", "2g", 0, 0.5, 0.2472], ["Ni", "1a", 0, 0, 0], ["Pt", "1b", 0.5, 0.5, 0], ["Pt", "2g", 0, 0.5, 0.6424], ["Ga", "1c", 0.5, 0.5, 0.5], ["Ga", "1d", 0, 0, 0.5], ["Ga", "2g", 0, 0.5, 0.8728]], "relaxed_in": "r²SCAN", "starting_structure": "a calculated one from the Alexandria database"}, "ground_state": {"method": "r²SCAN", "program": "our DFT code", "energy_above_hull_meV_per_atom": 35, "magnetic_order": "antiferromagnetic", "kind_of_order_is_decided_in_this_method": false}, "notes_on_the_results": {"notes": ["At Pt1, a coarser mesh of k-points changes the gradient by 16%.", "At Pt2, a coarser mesh of k-points changes the gradient by 6%.", "By Löwdin's projections, Pt1's d orbitals hold 8.98 electrons, and dxy + dx²−y² − (dxz + dyz)/2 − dz² is −0.05, with z along the axis of Vzz; Pt2's d orbitals hold 9.01 electrons, and dxy + dx²−y² − (dxz + dyz)/2 − dz² is +0.02, with z along the axis of Vzz. These counts move charge from anions to cations, so they compare only between sites with like neighbours, and to about 0.03 electron. A positive imbalance makes Vzz more positive, but uneven p orbitals, which aren't counted, often outweigh it.", "The gradient at Pt1 and Pt2 is what is left of large parts that cancel. In our repeats of gradients over 0.3 × 10²¹ V/m² that passed our other checks, our DFT code's and VASP's sizes differed by over a quarter at 3 of 36 sites of Pd and 12 of 55 of Pt.", "At Y, Ni, Ga1, Ga2 and Ga3, a coarser mesh of k-points may change the gradient by up to a quarter, or by 0.04 × 10²¹ V/m² where it is small.", "The remaining notes are on the crystal's structure and ground state.", "The magnetic order is undecided, since the lowest states are too close to rank with confidence."]}, "run_times": {"this_property": ["Our DFT code, r²SCAN single point with electric field gradients, 2 runs (20 atoms, spin-polarised, 800 eV cutoff): 3.2 min (294 k-points) and 8.4 min (512 k-points) on 16 vCPUs (AMD EPYC).", "Our DFT code, r²SCAN single point (20 atoms, 288 k-points, spin-polarised): 1.9 min on 16 vCPUs (AMD EPYC).", "Together these used 3.6 vCPU-hours."]}}